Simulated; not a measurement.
{"formula": "Ho5Co4Si14", "space_group": "P2_1/c", "property": "magnetic ground state among collinear orders", "method": {"name": "r²SCAN", "program": "our DFT code", "known_error": "On metals of V to Ni other than oxides and halides in our tests, it told rightly whether a magnet has a net moment or is an antiferromagnet in 82 of 96, made strong magnets' net moments 14% too large on average, and gave moments to 13 of 22 that have no magnetic order. Its competing phases and elements may have used any of our builds. Put on one zero, their energies agreed within 0.13 meV per atom in nine of ten, but about one magnetic run in fifty ended in another state."}, "notes": ["The moments are spins alone, and a site's is that within a sphere whose radius is about 0.4 of its atom's shortest bond.", "A label such as Ho1 counts that element's sites, in the structure's order.", "The polarisation is averaged over about 0.1 eV.", "Moments that are too large can reverse the polarisation's sign, as they do in iron.", "Ho is calculated as trivalent, with its 4f electrons held in the core, so their moment and levels are left out. Its PAW file is pslibrary's, regenerated with an added f projector that was set by agreement with VASP.", "In our tests r²SCAN made most magnetic metals' net moments too large, a few by over half. A weak moment can be several times too large, and even a large one may not be real."], "caution": "Some of these results are doubtful; see the notes after them.", "values": {"magnetic_order_without_4f_moments": "ferromagnetic", "kind_of_order_is_decided_in_this_method": false, "net_moment_without_4f_moments_μB_per_formula_unit": 1.38, "magnetisation_without_4f_moments_T": 0.044, "site_moments_without_4f_moments_μB": {"Ho1": 0.04, "Co1": 0.68}, "spin_polarisation_at_fermi_level_percent_without_4f_moments": 19, "list_of_orders": [{"order": "parallel spins", "energy_meV_per_magnetic_atom": 0}, {"order": "spins opposed in none of the Co1–Co1 pairs at 4.31 Å and all at 12.37 Å", "energy_meV_per_magnetic_atom": 2.1}, {"order": "spins opposed in half of the Co1–Co1 pairs at 4.31 Å and none at 12.37 Å (0.5 μB on Co)", "energy_meV_per_magnetic_atom": 22}, {"order": "spins opposed in half of the Co1–Co1 pairs at 4.31 Å and all at 12.37 Å (0.5 μB on Co)", "energy_meV_per_magnetic_atom": 22}]}, "structure": {"cell": {"a": 12.371, "b": 7.775, "c": 7.703, "beta": 98.71}, "sites": [["Ho", "2a", 0, 0, 0], ["Ho", "4e", 0.3631, 0.2475, 0.3419], ["Ho", "4e", 0.3634, 0.749, 0.3389], ["Co", "4e", 0.0003, 0.6277, 0.8713], ["Co", "4e", 0.2478, 0.5001, 0.5599], ["Si", "4e", 0, 0.1636, 0.3367], ["Si", "4e", 0.1759, 0.7258, 0.0371], ["Si", "4e", 0.1761, 0.0059, 0.7681], ["Si", "4e", 0.1758, 0.2259, 0.5494], ["Si", "4e", 0.1764, 0.5061, 0.8175], ["Si", "4e", 0.4385, 0.0003, 0.1076], ["Si", "4e", 0.4449, 0.0004, 0.6144]], "relaxed_in": "r²SCAN", "starting_structure": "a measured one from the Crystallography Open Database"}, "ground_state": {"method": "r²SCAN", "program": "our DFT code", "energy_above_hull_meV_per_atom": 0}, "notes_on_the_results": {"notes": ["By their coarse meshes of k-points, the list's energies can be several meV off.", "The magnetic order is undecided, since the lowest states are too close to rank with confidence. One of them has opposed spins and no net moment, and the values are for another.", "This is the lowest state found from 15 collinear starts. The list's distances and energies, per magnetic atom, are from rougher runs with fewer k-points, on the structure relaxed from parallel spins. With the two compared states relaxed and with the full k-points, the best other state lies 2.5 meV per magnetic atom higher. The list leaves out further states, from +23 up. The atoms that count as magnetic here are half of the Co."]}}